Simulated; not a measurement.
{"formula": "TlSrVO4", "space_group": "P2_12_12_1", "property": "spin–orbit splittings at the band edges", "method": {"name": "r²SCAN with spin–orbit coupling", "program": "dft", "known_error": "In our tests on 11 semiconductors with no atom heavier than tellurium, r²SCAN's split-off energies were typically 5% under the measured ones (in Carrier and Wei, arXiv:cond-mat/0403409), while its gaps are usually too narrow, and its spin splittings have had only one test against measurement (Sakano et al., arXiv:1205.3005)."}, "notes": ["The bands, and so the gap, were made self-consistent with spin–orbit coupling, with no atom moved.", "Coordinates of k are in the reciprocal axes of the conventional cell.", "The remaining notes are on the crystal's structure and ground state.", "In our tests on thirteen oxides of pentavalent V, the gap in r²SCAN was from 13% narrower than the measured one to 30% wider, and more often wider."], "values": {"r²SCAN_gap_without_the_coupling_eV": 3.45, "r²SCAN_gap_with_the_coupling_eV": 3.37, "valence_top_at": "near k = (0.31, 0, 0)", "conduction_bottom_at": "near k = (0, 0.42, 0)", "valence_spin_splitting_meV": 2, "conduction_spin_splitting_meV": 30, "conduction_spin_splitting_coefficient_α_eV_Å": 0.23}, "structure": {"cell": {"a": 5.863, "b": 7.572, "c": 10.01}, "sites": [["Tl", "4a", 0.0211, 0.0857, 0.422], ["Sr", "4a", 0.0234, 0.2508, 0.7949], ["V", "4a", 0.0155, 0.5319, 0.418], ["O", "4a", -0.001, 0.4486, 0.5776], ["O", "4a", 0.069, 0.7517, 0.4357], ["O", "4a", 0.238, 0.9923, 0.1643], ["O", "4a", 0.2459, 0.4504, 0.3329]], "relaxed_in": "r²SCAN", "starting_structure": "a measured one from the Crystallography Open Database"}, "ground_state": {"method": "r²SCAN", "program": "dft", "energy_above_hull_meV_per_atom": 0, "magnetic_order": "none"}, "notes_on_the_results": {"notes": ["Without the coupling, neither edge is a threefold level that lies clear of the other bands, so no split-off energy is given.", "Spins at the valence edge: the band's two branches lie 2.2 meV apart. The edge is a valley away from the k-points at which time reversal makes them meet, so it has no linear coefficient.", "Spins at the conduction edge: the band's two branches lie 30 meV apart. The edge lies 0.069 Å⁻¹ from the zone-boundary point k = (0, 0.5, 0), where time reversal makes them meet, and 6.0 meV lower than the band there. Near that point they part by 2αk, with a linear coefficient α of 0.23 eV Å along [0 1 0] and next to nothing across it. The spins keep mostly to one axis, along [0 1 0]. Their component along it makes up 100% of their squared length, with each direction of k weighted by its splitting squared. Rashba's pattern makes up 0% of the spins' squared length, with the same weights."]}, "run_times": {"this_property": ["r²SCAN+SOC single point with band energies (28 atoms, 24 k-points, with a search for the band edges over many further k-points): 2.3 min on 16 vCPUs (AMD EPYC)."]}}